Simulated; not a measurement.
{"step": "Ni(dmap)2* → Ni(CH3N(CH3)CH2C(CH3)O)(dmap)* + H*", "abbreviations": {"dmap": "1-dimethylamino-2-propoxide, C5H12NO"}, "face": "NiAl(100)", "about": "Part of a network of reactions for the thermal atomic layer deposition of NiAl on itself. The slab was cut from the crystal at rev-vdW-DF2's lattice (a = 2.881 Å), and is 8.6 Å thick, with its lowest 57% of atoms held and Al outermost. In rev-vdW-DF2 its surface energy is 26% above that of the lowest face that was tried, (110), at chemical potentials midway between those of the film's equilibria with its two neighbouring solids. In rev-vdW-DF2's tests of this slab with Cl, CO and an adatom, a finer k-mesh than the energies' moved an energy of adsorption by up to 0.02 eV (1.4%), a wider cell (where the site was the same) by 0.007 eV (0.4%), and more held layers by 0.03 eV (1.9%), where the percentages are of those energies' mean size.", "method": "Plane-wave PAW DFT in our DFT code. rev-vdW-DF2 made the structures and vibrations, from starts that learned potentials proposed, and r²SCAN+rVV10, optB88-vdW and RPBE are single points on those structures. optB88-vdW is close kin to rev-vdW-DF2, so their agreement shows little, and RPBE has no dispersion, so it binds large fragments too weakly. A star marks what is adsorbed. Each fragment is alone in its cell on a clean face, where a film that grows is crowded and rough. Energies are electronic, with no zero-point energy unless they say so. The slab is Al72Ni54, with its lowest 72 atoms held, in a cell of 1.49 nm² by 27.5 Å, with a dipole correction. Its k-mesh is 2×2 shifted for structures and 3×3 shifted for energies, which are extrapolated from a Gaussian smearing of 0.2 eV. Each energy had a search for lower electronic states. rev-vdW-DF2's also tested for a magnet, and the other methods have spin only where it found one. Wavenumbers are with the slab held still, so by the reduced mass the stretch of a bond to one of its atoms is too low, by up to about half where that atom is much the lighter. Reactants and products are each at their lowest found, and apart, from runs that aren't among those timed here. For a metal complex that any cycle doses, a whole silane, H2, O2, O3 and N2O, that is only among the forms in which it lands from the gas. Free molecules and solids were relaxed in rev-vdW-DF2 too, in cells and meshes of their own, and each method has one cutoff for them and the slab. Atoms count as bonded within 1.22 times the sum of their covalent radii plus 0.1 Å, and hollows of different stacking aren't told apart.", "search": "The learned potential PET-MAD began 18 scans and 40 guesses with the bonds half made, and refined the lowest, which it also tried at 24 other places. Another learned potential climbed from 32 copies of the lowest tops. A second search began from a low pose of Ni(dmap)2* that DFT had relaxed, and DFT also tried pulling that apart. DFT tried 4 of the lowest paths, and a lower one may exist. Moves between sites and conformers are taken to be faster than the step. One calculator jumped between all these structures, which is the likely cause of any warning on its trajectory's energy.", "known_errors": ["Against 15 barriers of small molecules on Ru, Rh, Ir and NiAl, derived from measurements (three are those of functionals that match molecular beams, one of them RPBE), the mean absolute error was 0.41 eV (46% of the mean size) in rev-vdW-DF2, 0.50 (55%) in r²SCAN+rVV10, 0.35 (39%) in optB88-vdW and 0.16 (18%) in RPBE. On average rev-vdW-DF2 put the 7 from the gas 0.56 eV (77%) too low, the 5 splittings on the surface 0.29 eV (31%) too low and the 3 recombinations 0.28 eV (22%) too high. In rev-vdW-DF2, 29 differences between them of over 0.2 eV (0.87 on average) were 58% off, and 86% had the right sign. So rev-vdW-DF2 missed our pass mark (0.2 eV and 25%, with differences under 50% off and 85% right in sign). RPBE met it. Trends between faces are barely tested. No measured case had a halogen, a precursor or a large ligand, or was on Mo or a silicide.", "In all 26 whole reactions that were checked against tabulated enthalpies (of metal halides, carbonyls and RuO₄), all four methods put the way from the gaseous precursor to the film too far uphill, by a mean 1.6 to 1.9 eV a molecule (47% to 57% of the mean size). Their spread doesn't show this error, and how it's shared among the steps is unknown.", "A random 162 steps were searched again on PET-MAD alone, about three times as hard and from another seed. In rev-vdW-DF2 its top was over 0.1 eV lower (about 14% of a typical barrier) in 24, and that much higher in 11. Only 10 of the lower ones were converged saddles that lead to the products, and those were at most 0.5 eV lower.", "As a test of the program alone, VASP made r²SCAN+rVV10 single points on the same structures for 1099 steps of smaller fragments without spin. Its barriers differed from our DFT code's by a mean 0.004 eV (0.6% of their mean size), and by at most 0.03."], "outcome": "The top is a saddle that was converged on DFT's forces, with a negative curvature along its mode. DFT relaxations from its two sides gave the structures before and after it. Those could stop at 0.05 eV/Å, so either may be a shelf and no true minimum.", "top_above_the_reactants_eV": {"rev-vdW-DF2": 1.18, "r²SCAN+rVV10": 0.89, "optB88-vdW": 1.17, "RPBE": 1.29, "range": "0.40 eV, 35% of their mean size (0.29 eV without RPBE)"}, "top_above_the_free_molecule_eV": {"rev-vdW-DF2": -4.59, "r²SCAN+rVV10": -5.03, "optB88-vdW": -4.81, "RPBE": -2.29, "range": "2.74 eV, 66% of their mean size (0.44 eV without RPBE)", "signs": "agree"}, "reaction_energy_eV": {"rev-vdW-DF2": 0.04, "r²SCAN+rVV10": 0.02, "optB88-vdW": -0.01, "RPBE": 0.24, "range": "0.25 eV, of values near zero (0.05 eV without RPBE)", "signs": "too near zero to tell"}, "rates": {"about": "By transition-state theory, at kT/h over the highest in free energy of the top and the two sides, with no tunnelling, diffusion or count of equivalent paths. Where two fragments meet, a constant is per site, and is to be multiplied by both coverages. The adsorbate's atoms vibrate harmonically on a rigid slab, with imaginary modes and those under 50 cm⁻¹ raised to that, which understates the entropy of what is loosely bound.", "°C": [200, 300, 400], "forward": {"rev-vdW-DF2_zero_point_change_to_the_top_eV": -0.23, "rev-vdW-DF2_prefactor_over_the_top_at_300_°C_per_s": "7.4e+12", "log10_rate_constant_per_s": {"rev-vdW-DF2": [2.6, 4.5, 5.8], "r²SCAN+rVV10": [5.7, 7.0, 8.0], "optB88-vdW": [2.7, 4.6, 5.9], "RPBE": [1.5, 3.5, 5.0], "range": [4.2, 3.5, 3.0], "range_without_RPBE": [3.1, 2.5, 2.2]}}, "backward": {"rev-vdW-DF2_zero_point_change_to_the_top_eV": -0.06, "rev-vdW-DF2_prefactor_over_the_top_at_300_°C_per_s": "1.8e+13", "log10_rate_constant_per_s": {"rev-vdW-DF2": [1.7, 3.8, 5.2], "r²SCAN+rVV10": [4.7, 6.2, 7.3], "optB88-vdW": [1.4, 3.5, 5.0], "RPBE": [2.8, 4.6, 6.0], "range": [3.3, 2.7, 2.3], "range_without_RPBE": [3.3, 2.7, 2.3]}}, "from_the_gas": {"about": "Of an ideal gas that is trapped at every collision, and then either leaves or takes this step, on 15 sites a nm².", "collisions_per_site_and_s_at_10_Pa": [5000.0, 4500.0, 4200.0], "log10_chance_per_collision": {"rev-vdW-DF2": [0.0, 0.0, 0.0], "r²SCAN+rVV10": [0.0, 0.0, 0.0], "optB88-vdW": [0.0, 0.0, 0.0], "RPBE": [0.0, 0.0, 0.0], "range": [0.0, 0.0, 0.0], "range_without_RPBE": [0.0, 0.0, 0.0]}}}, "in_rev-vdW-DF2": {"apart": {"Ni(dmap)2*": "Ni to 4 Al and 1 Ni; O to 1 Al; N to 1 Al; O to 2 Al", "Ni(CH3N(CH3)CH2C(CH3)O)(dmap)*": "Ni to 4 Al and 1 Ni; O to 1 Al; N to 1 Al; C to 1 Al; O to 2 Al", "H*": "H to 1 Al"}, "along_the_path": {"before": {"eV_against_the_top_on_the_structures_mesh": -1.18, "parting_C25–H26_Å": 1.11, "bonded": "Ni to 4 Al and 1 Ni; O to 1 Al; N to 1 Al; O to 2 Al"}, "top": {"eV_against_the_top_on_the_structures_mesh": 0.0, "parting_C25–H26_Å": 1.96, "bonded": "Ni to 4 Al and 1 Ni; O to 1 Al; N to 1 Al; H to 1 Al; O to 2 Al"}, "after": {"eV_against_the_top_on_the_structures_mesh": -0.1, "parting_C25–H26_Å": 2.73, "bonded": "Ni to 4 Al and 1 Ni; O to 1 Al; N to 1 Al; H to 1 Al; O to 2 Al"}}, "at_the_top": {"bonds_to_the_slab_Å": {"Ni1–Al(s)": [2.3, 2.44, 2.46, 2.6], "Ni1–Ni(s)": [2.67], "O8–Al(s)": [1.79], "N12–Al(s)": [2.21], "H26–Al(s)": [1.69], "O27–Al(s)": [1.9, 2.1]}, "own_bonds_Å": {"C2–C6": 1.53, "C6–O8": 1.41, "C6–C9": 1.53, "C9–N12": 1.5, "N12–C13": 1.49, "N12–C17": 1.49, "C21–C25": 1.5, "C25–O27": 1.36, "C25–C28": 1.5, "Ni1–N31": 2.05, "C28–N31": 1.5, "N31–C32": 1.48, "N31–C36": 1.48}, "bader_charge_e": -3.38, "bader_charges_e": {"Ni1": -0.93, "C2": 0.01, "C6": 0.57, "O8": -1.35, "C9": 0.26, "N12": -1.1, "C13": 0.27, "C17": 0.26, "C21": 0.02, "C25": 0.52, "O27": -1.42, "C28": 0.29, "N31": -0.91, "C32": 0.27, "C36": 0.29}, "work_function_eV": {"clean": 4.24, "with_it": 2.83}, "d_band_centre_of_the_bonded_atoms_when_clean_eV": -1.97, "moment_of_the_cell_μB": 0.58, "largest_move_of_a_slab_atom_Å": 0.18, "wavenumbers_cm-1": "531i 74 79 81 85 93 115 118 129 147 161 169 173 186 202 207 208 221 228 233 237 253 275 283 303 319 330 346 353 356 382 430 443 453 477 491 496 516 549 557 736 786 802 834 862 890 905 925 937 954 968 987 994 996 1058 1074 1081 1082 1111 1126 1131 1160 1163 1176 1190 1202 1209 1262 1269 1272 1303 1338 1343 1350 1351 1361 1374 1376 1395 1399 1403 1410 1413 1416 1420 1422 1424 1427 1432 1434 1440 1444 1449 1458 2845 2847 2852 2865 2882 2883 2890 2895 2901 2907 2917 2925 2956 2981 2983 2992 2996 3007 3009 3027 3028 3044 3086", "structure_Å": "Ni1 0.00 0.00 1.34; C2 -1.44 -3.18 3.51; H3 -2.00 -3.77 2.76; H4 -1.93 -2.20 3.59; H5 -1.51 -3.70 4.48; C6 0.02 -3.01 3.08; H7 0.56 -2.50 3.91; O8 0.15 -2.20 1.94; C9 0.65 -4.39 2.93; H10 0.67 -4.85 3.94; H11 0.03 -5.04 2.29; N12 2.05 -4.44 2.38; C13 2.88 -3.35 2.96; H14 2.85 -3.40 4.06; H15 3.92 -3.48 2.62; H16 2.51 -2.38 2.61; C17 2.63 -5.73 2.82; H18 2.66 -5.76 3.92; H19 3.66 -5.83 2.44; H20 2.03 -6.57 2.44; C21 3.86 2.48 3.24; H22 4.61 1.81 3.70; H23 3.44 3.14 4.02; H24 4.40 3.11 2.51; C25 2.78 1.69 2.57; H26 2.08 3.25 1.60; O27 3.18 1.01 1.46; C28 1.80 0.98 3.46; H29 2.10 -0.08 3.53; H30 1.89 1.43 4.48; N31 0.34 0.98 3.11; C32 -0.19 2.37 3.15; H33 0.35 3.00 2.44; H34 -0.07 2.78 4.17; H35 -1.26 2.35 2.89; C36 -0.38 0.23 4.16; H37 -1.44 0.18 3.90; H38 0.03 -0.78 4.25; H39 -0.27 0.75 5.14; Ni(s) 0.02 -0.36 -1.30; Al(s) 2.09 -0.15 0.09; Al(s) -2.09 -0.22 0.07; Al(s) -0.04 -2.31 0.16; Al(s) -0.04 1.76 -0.13; Al(s) 2.06 -4.36 0.17; Al(s) 2.00 3.80 0.00; Al(s) 4.06 1.75 -0.05"}}, "notes": ["Whatever has over nine atoms other than H is in a wider cell than the rest. Each energy is taken against its own cell's clean slab."], "run_times": ["a search for a fragment's poses with the learned potential PET-MAD (165 atoms): 1,533 s on 16 vCPUs (Intel Xeon).", "a search for a step's saddles with the learned potential PET-MAD, 2 runs (165 atoms): 2,233 to 2,248 s each on 16 vCPUs (AMD EPYC).", "rev-vdW-DF2 search for a saddle and its ends in our DFT code, with the learned potential PET-MAD choosing the steps, 5 runs (165 atoms): 909 to 10,127 s each on 16 vCPUs (AMD EPYC, Intel Xeon).", "rev-vdW-DF2 relaxation of a slab in our DFT code (126 atoms): 69 s on 16 vCPUs (Intel Xeon).", "rev-vdW-DF2 single point on a slab in our DFT code, with a search for lower electronic states, 2 runs (126 atoms): 41 to 721 s each on 16 vCPUs (AMD EPYC).", "r²SCAN+rVV10 single point on a slab in our DFT code, with a search for lower electronic states (126 atoms): 311 s on 16 vCPUs (Intel Xeon).", "optB88-vdW single point on a slab in our DFT code, with a search for lower electronic states (126 atoms): 259 s on 16 vCPUs (Intel Xeon).", "RPBE single point on a slab in our DFT code, with a search for lower electronic states (126 atoms): 196 s on 16 vCPUs (Intel Xeon).", "searches for saddles and their ends with a learned potential, and not DFT (165 atoms): 59 s on one shared H100.", "rev-vdW-DF2 single point on a slab in our DFT code, with a search for lower electronic states (165 atoms): 408 s on 32 vCPUs (AMD EPYC).", "r²SCAN+rVV10 single point on a slab in our DFT code, with a search for lower electronic states (165 atoms): 563 s on 32 vCPUs (AMD EPYC).", "optB88-vdW single point on a slab in our DFT code, with a search for lower electronic states (165 atoms): 261 s on 32 vCPUs (AMD EPYC).", "RPBE single point on a slab in our DFT code, with a search for lower electronic states (165 atoms): 383 s on 32 vCPUs (AMD EPYC).", "rev-vdW-DF2 force constants of an adsorbate by finite differences in our DFT code, 7 runs (165 atoms): 1,354 to 4,267 s each on 16 vCPUs (AMD EPYC, Intel Xeon)."]}